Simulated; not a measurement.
{"step": "Hf–O + NH₃ → Hf–NH₂ + H–O", "site": "one of the stack's own Hf–O bonds", "place": "1.7 Å into the amorphous HfO₂ from interface 1, the upper (001) face of Si under HfO₂", "stack": "HfO₂ on Si(001)", "series": ["the reactions of one bond (at Hf138–O105, one of the stack's own Hf–O bonds) in a stack of HfO₂ on Si(001), by the reagent"], "model": "The clean cell has 237 atoms and is 10.9 × 10.9 Å in the plane. It repeats 17 Å of Si and 14 Å of amorphous HfO₂, with no vacuum. The cell is a periodic stack of 17 Å of Si(001), at its own r²SCAN lattice in the plane, and 14 Å of amorphous HfO₂, of about 10.0 g/cm³. The channel's two faces have 24 Si–O and 4 Si–H bonds, and 2 Si–Si between their own atoms. The film has just enough oxygen to close every shell. The learned potentials NEP89 and PET-MAD melted the film and cooled it over about 160 ps, with restraints that kept the faces' chosen bonds, the layers and a small dipole, and kept it from crystallising. It was chosen from several such quenches for a clean gap and a weak field in the channel, in r²SCAN. r²SCAN made and undid 24 defects in it, to let it settle, and relaxed its atoms and its period. A real interface has many local structures, and this is only one model.", "method": "Plane-wave PAW DFT in our DFT code, with waves that fade out about a cutoff of 510 eV and end at 561, the one k-point (¼, ¼, ¼) and 0.01 eV of Gaussian smearing. A model of springs sketched routes for this step, with its possible partners and the sides from which they meet. PET-MAD and another learned potential followed those, and proposed 3 routes. The meta-GGA r²SCAN took a single point at each one's top, and relaxed the ends of each, with all atoms free in a fixed lattice. It ran a climbing-image nudged elastic band of five inner images on 1 of them. The screened hybrid HSE06 then relaxed that route's ends and band again. The values in the double range-separated hybrid HISS are single points on HSE06's structures. The values in r²SCAN+rVV10 and the GGA RPBE are single points on r²SCAN's structures. The periodic images of each stage's fitted dipole are removed by this study's own model of layered dielectrics. Every functional's start, top and end were solved with a search for lower electronic states. This is one step at one site of one model, and another mechanism can be lower. The energies have no vibrations, tunnelling or temperature.", "known_errors": "Against 10 measured activation energies of H₂'s reaction with dangling bonds and of the H's loss, with zero-point terms, HSE06 was 0.35 eV off on average (16% of their size). That missed our marks, but beat predicting no change between like cases. The others' mean misses were: HISS 0.36 eV (17%), r²SCAN 0.39 eV (18%). At the Si and Ge of a channel, its barriers counted from H₂ in the gas were on average 0.33 eV too low (21%), and its energies to free an H atom 0.48 eV too high (18%). Some of the measured barriers count from H₂ dissolved in the oxide, which could move that first error by 0.1 eV (6%) either way. Those are all in Si, SiGe, SiC or SiO₂, and no other material's, passivant's or step's energy was checked. In 162 cases drawn at random, a wider search from another seed found a top over 0.1 eV lower in r²SCAN for 11, by up to 1.05 eV (65% of its barrier). In 124 cases, VASP's r²SCAN barrier on the same structures differed by 0.01 eV on average (0.9%).", "notes": ["In HSE06 and r²SCAN the step between the relaxed ends differs from its name, as Si103–O105 also breaks."], "conventions": "The reaction energy is the end's less the start's. Each is this route's own local minimum, with the reactants or the products side by side, and their lowest form can lie well under it. Atoms keep their numbers in the clean stack, but for added ones and the site's own H, which follow those, and z runs across the layers. Each near atom is given in one periodic image, so a bond may cross the cell's edge. An IAO charge is an atom's charge in our DFT code's intrinsic atomic orbitals.", "bonds_in_HSE06": {"broken": ["Si103–O105", "N238–H241"], "formed": ["O105–Hf138", "O105–H241", "Hf138–N238"]}, "barrier_eV": {"HSE06": 1.51, "HISS": 1.49, "r²SCAN": 1.5, "r²SCAN+rVV10": 1.5, "RPBE": 1.61}, "reverse_barrier_eV": {"HSE06": 0.43, "HISS": 0.43, "r²SCAN": 0.47, "r²SCAN+rVV10": 0.49, "RPBE": 0.48}, "reaction_energy_eV": {"HSE06": 1.08, "HISS": 1.06, "r²SCAN": 1.03, "r²SCAN+rVV10": 1.0, "RPBE": 1.13}, "eV over the neutral site alone and NH₃ in the gas": {"start": {"HSE06": 1.16, "HISS": 1.16, "r²SCAN": 0.98, "r²SCAN+rVV10": 0.7, "RPBE": 1.83}, "top": {"HSE06": 2.67, "HISS": 2.65, "r²SCAN": 2.48, "r²SCAN+rVV10": 2.19, "RPBE": 3.44}, "end": {"HSE06": 2.24, "HISS": 2.22, "r²SCAN": 2.01, "r²SCAN+rVV10": 1.7, "RPBE": 2.96}}, "agreement_of_the_functionals": {"spread_of_the_barrier": "0.12 eV, or 8% of HSE06's barrier", "all_give_the_reaction_energy_one_sign": true}, "paths": {"HSE06": {"distance_along_it_angstrom": [0.0, 1.17, 2.55, 3.79, 5.01, 6.39, 6.98], "uncorrected_energy_eV": [0.0, 0.66, 0.76, 0.93, 1.48, 1.12, 1.06], "lengths_angstrom": {"Si103–O105": [1.71, 2.28, 3.26, 3.52, 3.37, 3.14, 2.94], "O105–Hf138": [2.89, 2.28, 2.09, 2.15, 2.34, 2.37, 2.43], "O105–H241": [2.53, 2.23, 1.69, 1.37, 0.97, 0.97, 0.97], "Hf138–N238": [3.5, 3.43, 3.49, 3.32, 2.99, 2.63, 2.58], "N238–H241": [1.03, 1.03, 1.02, 1.08, 1.74, 2.89, 3.16]}}, "r²SCAN": {"distance_along_it_angstrom": [0.0, 1.17, 2.28, 3.7, 4.86, 5.86, 6.85], "uncorrected_energy_eV": [0.0, 0.64, 0.73, 0.95, 1.48, 1.18, 1.01], "lengths_angstrom": {"Si103–O105": [1.72, 2.31, 3.16, 3.51, 3.37, 3.22, 2.93], "O105–Hf138": [2.83, 2.26, 2.08, 2.15, 2.33, 2.34, 2.41], "O105–H241": [2.53, 2.24, 1.84, 1.37, 0.98, 0.97, 0.97], "Hf138–N238": [3.47, 3.43, 3.46, 3.29, 2.97, 2.68, 2.56], "N238–H241": [1.04, 1.03, 1.02, 1.08, 1.71, 2.52, 3.18]}}}, "hydrogen's_vibrations_in_r²SCAN": {"moving_atoms_with_all_others_held": ["H241"], "harmonic_modes_per_cm": {"start": [1128, 1361, 2926], "top": ["391i", 1167, 3367], "end": [615, 1022, 3407]}, "zero_point_energy_to_add_eV": {"barrier": {"H": -0.055, "D": -0.039}, "reverse_barrier": {"H": -0.032, "D": -0.022}, "reaction_energy": {"H": -0.023, "D": -0.016}}}, "rates": {"about": "Estimates as (kT/h) exp(−barrier/kT), with any zero-point term above, and with no entropy or tunnelling. They are for atoms that already lie as at that end, so the supply of a reactant isn't in them. A barrier under 0.15 eV has none, nor has a path with no top between its ends, or an end that is held or that lies over a dip. The isotope ratio is from the harmonic partition functions of the modes above. An error of 0.1 eV is a factor of 18 at 125 °C, and of 6 at 400 °C.", "forward at 125 °C": {"log10_per_second": {"HSE06": -5.5, "HISS": -5.2, "r²SCAN": -5.4, "r²SCAN+rVV10": -5.4, "RPBE": -6.8}, "spread_in_decades": 1.6, "rate_over_that_with_D_for_every_moving_H": 1.6}, "forward at 400 °C": {"log10_per_second": {"HSE06": 2.3, "HISS": 2.4, "r²SCAN": 2.3, "r²SCAN+rVV10": 2.3, "RPBE": 1.5}, "spread_in_decades": 0.9, "rate_over_that_with_D_for_every_moving_H": 1.4}, "reverse at 125 °C": {"log10_per_second": {"HSE06": 7.9, "HISS": 7.9, "r²SCAN": 7.4, "r²SCAN+rVV10": 7.1, "RPBE": 7.2}, "spread_in_decades": 0.8, "rate_over_that_with_D_for_every_moving_H": 1.5}, "reverse at 400 °C": {"log10_per_second": {"HSE06": 10.2, "HISS": 10.2, "r²SCAN": 9.9, "r²SCAN+rVV10": 9.7, "RPBE": 9.8}, "spread_in_decades": 0.5, "rate_over_that_with_D_for_every_moving_H": 1.4}}, "electrons_in_HSE06": {"gap of Si, eV": 1.13, "start": {"iao_charges": {"N238": -0.72, "H239": 0.3, "H240": 0.28, "H241": 0.29, "O105": -0.91, "Hf138": 1.51}}, "top": {"iao_charges": {"N238": -0.89, "H239": 0.29, "H240": 0.27, "H241": 0.37, "O105": -0.78, "Hf138": 1.5}}, "end": {"iao_charges": {"N238": -0.83, "H239": 0.28, "H240": 0.27, "H241": 0.39, "O105": -0.78, "Hf138": 1.53}}}, "ends_in_HSE06": {"start": [{"atom": "N238", "bonds_angstrom": {"H240": 1.015, "H239": 1.022, "H241": 1.034, "Si103": 1.998}, "bond_angles_degrees": [103.1, 107.8, 107.9, 108.6, 111.5, 117.3]}, {"atom": "H239", "bonds_angstrom": {"N238": 1.022}}, {"atom": "H240", "bonds_angstrom": {"N238": 1.015}}, {"atom": "H241", "bonds_angstrom": {"N238": 1.034}}, {"atom": "O105", "bonds_angstrom": {"Si98": 1.67, "Si103": 1.71}, "bond_angles_degrees": [134.6]}, {"atom": "Hf138", "bonds_angstrom": {"O200": 2.012, "O177": 2.015, "O144": 2.047, "O226": 2.113, "O214": 2.254, "O189": 2.34}}], "end": [{"atom": "N238", "bonds_angstrom": {"H240": 1.017, "H239": 1.02, "Si103": 1.795, "Hf138": 2.576}, "bond_angles_degrees": [102.2, 103.2, 104.9, 111.1, 116.7, 117.8]}, {"atom": "H239", "bonds_angstrom": {"N238": 1.02}}, {"atom": "H240", "bonds_angstrom": {"N238": 1.017}}, {"atom": "H241", "bonds_angstrom": {"O105": 0.972}}, {"atom": "O105", "bonds_angstrom": {"H241": 0.972, "Si98": 1.711, "Hf138": 2.43}, "bond_angles_degrees": [108.3, 116.1, 127.1]}, {"atom": "Hf138", "bonds_angstrom": {"O144": 2.041, "O177": 2.043, "O200": 2.134, "O214": 2.198, "O226": 2.251, "O189": 2.392, "O105": 2.43, "N238": 2.576}}]}, "near_atoms_in_HSE06_angstrom": {"start": {"H241": [-1.35, 1.68, 1.25], "O105": [-0.06, 0.14, -0.3], "N238": [-1.09, 2.22, 0.41], "H240": [-1.87, 2.06, -0.22], "Si98": [-1.33, -0.71, -0.98], "Si103": [0.6, 1.7, -0.53], "Hf138": [-0.23, -0.42, 2.53], "H239": [-1.09, 3.21, 0.66], "O177": [1.78, -0.52, 2.33], "O114": [1.5, 2.21, 0.77], "Si93": [2.19, 0.59, -2.15], "O109": [-1.99, -1.34, 0.36], "O107": [2.32, -2.4, -0.52], "O226": [0.14, -2.47, 2.18], "Si90": [-0.32, -2.3, -2.34], "O144": [-1.74, 0.95, 2.71], "O214": [0.58, 1.53, 3.32], "Si102": [3.32, -1.17, -1.06], "Si89": [-2.93, 0.57, -2.3], "Si101": [1.27, -3.55, -1.07], "O189": [-2.12, -1.58, 3.28], "Si92": [-0.37, 3.23, -2.25], "O200": [-0.15, -0.68, 4.53], "O110": [-4.28, 1.94, 0.39], "Si99": [-3.98, 2.38, -1.15], "Hf182": [-0.85, 3.14, 3.47], "O192": [-0.33, 4.39, 1.83], "Si100": [-2.35, 4.2, -1.33], "H111": [-2.14, 4.69, 0.06], "Hf154": [1.75, 4.48, 1.27], "Hf171": [-2.59, 0.27, 4.5]}, "top, those over 0.1 Å from the start": {"H241": [0.0, 0.0, 0.0], "O105": [-0.51, -0.8, 0.18], "N238": [-0.5, 1.66, 0.19], "H240": [-1.36, 1.49, -0.32], "Si98": [-1.62, -1.1, -1.08], "Si103": [0.99, 2.09, -0.69], "Hf138": [-0.3, -0.29, 2.46], "H239": [-0.66, 2.49, 0.76], "O114": [1.77, 2.38, 0.74], "O109": [-2.69, -1.91, -0.22], "O226": [0.03, -2.46, 2.29], "Si90": [-0.31, -2.38, -2.45], "O144": [-1.77, 1.09, 2.76], "O189": [-2.16, -1.45, 3.14], "Si92": [-0.27, 3.4, -2.29], "Si99": [-3.9, 2.34, -1.1], "Si100": [-2.27, 4.14, -1.22], "H111": [-2.04, 4.54, 0.18]}, "end, those over 0.1 Å from the start": {"H241": [0.65, -1.34, -0.14], "O105": [-0.14, -0.79, -0.02], "N238": [-0.57, 1.53, 0.42], "H240": [-1.4, 1.23, -0.08], "Si98": [-1.44, -1.09, -1.09], "Si103": [0.88, 1.92, -0.57], "Hf138": [-0.29, -0.18, 2.33], "H239": [-0.83, 2.45, 0.78], "O177": [1.73, -0.43, 2.25], "O114": [1.74, 2.37, 0.76], "O109": [-2.5, -1.63, -0.03], "O107": [2.18, -2.37, -0.55], "O226": [0.04, -2.4, 2.18], "Si90": [-0.32, -2.49, -2.5], "O144": [-1.79, 1.13, 2.78], "O214": [0.58, 1.62, 3.26], "Si89": [-2.83, 0.52, -2.31], "Si101": [1.26, -3.64, -1.14], "O189": [-2.16, -1.43, 3.15], "Si92": [-0.29, 3.3, -2.22], "O200": [-0.2, -0.58, 4.42], "Si99": [-3.88, 2.28, -1.1], "Si100": [-2.28, 4.1, -1.21], "H111": [-2.08, 4.51, 0.2]}}, "other_routes_in_r²SCAN": ["Its end relaxed to the start's bonds, or most of the way."], "run_times": ["r²SCAN relaxation in our DFT code (237 atoms): 120 s on 16 vCPUs (AMD EPYC).", "r²SCAN single point with a search for lower states in our DFT code, 4 runs (237 to 241 atoms): 243 to 510 s each on 16 vCPUs (AMD EPYC, Intel Xeon).", "sketches of the reaction's routes from a model of springs: 4 s on 2 vCPUs (AMD EPYC).", "searches for saddles and their ends with a learned potential, and not DFT (241 atoms): 40 s on one shared H100.", "r²SCAN single point in our DFT code, 3 runs (241 atoms): 60 to 119 s each on 16 vCPUs (AMD EPYC, AMD EPYC 9755).", "r²SCAN relaxation of a reaction's end in our DFT code, 6 runs (241 atoms): 141 to 465 s each on 16 vCPUs (AMD EPYC, AMD EPYC 9755, Intel Xeon, Intel Xeon Platinum 8375C).", "search of the reaction's routes with the learned potential PET-MAD (241 atoms): 1,049 s on 16 vCPUs (AMD EPYC).", "r²SCAN elastic band in our DFT code (241 atoms): 1,611 s on 16 vCPUs (AMD EPYC).", "HSE06 relaxation in our DFT code (237 atoms): 712 s on 16 vCPUs (AMD EPYC).", "HSE06 single point with a search for lower states in our DFT code (237 atoms): 1,194 s on 32 vCPUs (AMD EPYC).", "HSE06 relaxation of a reaction's end in our DFT code, 2 runs (241 atoms): 537 to 915 s each on 16 vCPUs (AMD EPYC).", "HSE06 elastic band in our DFT code (241 atoms): 8,972 s on 32 vCPUs (Intel Xeon).", "HSE06 single point with a search for lower states in our DFT code, 3 runs (241 atoms): 60 to 63 s each on one H100.", "HISS single point with a search for lower states in our DFT code, 3 runs (241 atoms): 80 to 81 s each on one H100.", "HISS single point with a search for lower states in our DFT code (237 atoms): 1,365 s on 32 vCPUs (AMD EPYC).", "RPBE single point with a search for lower states in our DFT code, 4 runs (237 to 241 atoms): 171 to 272 s each on 16 vCPUs (AMD EPYC, Intel Xeon, Intel Xeon 6975P-C).", "r²SCAN+rVV10 single point with a search for lower states in our DFT code, 4 runs (237 to 241 atoms): 185 to 309 s each on 16 vCPUs (AMD EPYC, AMD EPYC 9755).", "r²SCAN displacements of hydrogen in our DFT code, 3 runs (241 atoms): 313 to 451 s each on 16 vCPUs (Intel Xeon)."]}